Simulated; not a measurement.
{"formula": "TlPt2S3", "space_group": "P-3m1", "property": "effective masses", "method": {"name": "r²SCAN without spin–orbit coupling or phonons, as the bare bands' conductivity masses, averaged over each edge's carriers at 300 K", "program": "The DFT code and BoltzTraP2 26.3.1", "known_error": "In our tests against HSE06 with spin–orbit coupling, r²SCAN's mean masses were 8% off for the electrons of 12 semiconductors and 13% off for the holes of nine, which were mostly too light."}, "notes": ["A carrier's mass is the harmonic mean over directions.", "The distance to the next band is the least at one k-point, among the states within 0.1 eV of the edge.", "Spin–orbit coupling on its heavy atoms can change the masses markedly.", "Coordinates of k are in the reciprocal axes of the conventional cell."], "caution": "The crystal's structure or ground state is in some doubt; see the notes after the results.", "structure": {"cell": {"a": 7.136, "c": 6.079}, "sites": [["Tl", "2d", "1/3", "2/3", 0.3736], ["Pt", "1a", 0, 0, 0], ["Pt", "3e", 0.5, 0, 0], ["S", "6i", 0.1698, 0.8302, 0.8075]], "relaxed_in": "r²SCAN", "starting_structure": "a calculated one from the Materials Project"}, "values": {"electron_mass_mₑ": 0.47, "electron_masses_by_direction_mₑ": {"in the ab plane": 0.49, "along c": 0.45}, "electron_density_of_states_mass_mₑ": 1.7, "effective_density_of_conduction_states_at_300_K_per_cm3": 5.7e+19, "conduction_bottom_at": "near k = (0, 0.43, 0.06)", "distance_to_the_next_conduction_band_eV": 0.37, "hole_mass_mₑ": 0.66, "hole_masses_by_direction_mₑ": {"in the ab plane": 0.88, "along c": 0.44}, "hole_density_of_states_mass_mₑ": 1.8, "effective_density_of_valence_states_at_300_K_per_cm3": 6.2e+19, "valence_top_at": "M", "distance_to_the_next_valence_band_eV": 0.28}, "ground_state": {"method": "r²SCAN", "program": "dft", "energy_above_hull_meV_per_atom": 0, "magnetic_order": "none"}, "notes_on_the_results": {"notes": ["The remaining notes are on the crystal's structure and ground state.", "Without spin–orbit coupling, a narrow gap in r²SCAN of a compound of Sb, Te, Hg or Tl can be too wide as well as too narrow."]}, "run_times": {"this_property": ["r²SCAN single point with band energies, 2 runs (12 atoms, 48 k-points): 8 s (bands at 1 k-point) and 13 s (bands at 31 k-points) on 4 vCPUs (AMD EPYC).", "r²SCAN single point with band energies, 5 runs (12 atoms, 48 k-points): from 12 s (bands at 249 k-points) to 20 s (bands at 320 k-points) on 16 vCPUs (AMD EPYC), summing to 76 s.", "BoltzTraP2, band interpolation and Boltzmann transport (12 atoms, 5 bands, 713 irreducible k-points): 21 s on 4 vCPUs (Intel Xeon).", "Together these used 23 vCPU-minutes."]}}